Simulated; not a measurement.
{"series": "MoCp(CO)2(NO)* → MoCp(CO)(NO)* + CO* (Cp is cyclopentadienyl, C5H5), on the clean faces of conductors", "what_changes": "the face", "about": "These values are gathered from the members' own records, and the series may have further members that aren't given here. A pair of members is compared in the methods that have both. The methods disagree on it if two put it in opposite orders, each by more than any stated margin, and it's otherwise too close to tell if one is within that margin. Signs are counted likewise. A percentage is null where the mean size is within the margin. Agreement between methods doesn't show that they're right.", "quantities": [{"quantity": "the reaction's energy, in eV", "methods_and_checks": ["Plane-wave PAW DFT. rev-vdW-DF2 made the structures and vibrations, from starts that learned potentials proposed, and r²SCAN+rVV10, optB88-vdW and RPBE are single points on those structures. optB88-vdW is close kin to rev-vdW-DF2, so their agreement shows little, and RPBE has no dispersion, so it binds large fragments too weakly. A star marks what is adsorbed. Each fragment is alone in its cell on a clean face, where a film that grows is crowded and rough. Energies are electronic, with no zero-point energy unless they say so. Against 9 binding energies of H, O and small molecules on Ru, Rh and Ir, derived from measurements, the mean absolute error was 0.33 eV (29% of the mean size) in rev-vdW-DF2, 0.49 (43%) in r²SCAN+rVV10, 0.33 (29%) in optB88-vdW and 0.29 (25%) in RPBE. In rev-vdW-DF2, all of them were too strong. RPBE's error is mostly that of NH₃ and two alkanes, which it binds too weakly or not at all. In rev-vdW-DF2, 7 differences between them of over 0.2 eV (0.61 on average) were 25% off, and 100% had the right sign. So rev-vdW-DF2 missed our pass mark (0.2 eV and 25%, with differences under 50% off and 85% right in sign). Trends between faces are barely tested. No measured case had a halogen, a precursor or a large ligand, or was on Mo or a compound. In all 26 whole reactions that were checked against tabulated enthalpies (of metal halides, carbonyls and RuO₄), all four methods put the way from the gaseous precursor to the film too far uphill, by a mean 1.6 to 1.9 eV a molecule (47% to 57% of the mean size). Their spread doesn't show this error, and how it's shared among the steps is unknown."], "members": [{"member": "Mo(110)", "rev-vdW-DF2": -0.04, "r²SCAN+rVV10": -0.13, "optB88-vdW": -0.08, "RPBE": -0.17}, {"member": "Mo(111)", "note": "MoCp(CO)2(NO)* has a ring that lies on the slab, and holds its Mo by only one carbon, so it's well on the way to splitting.", "rev-vdW-DF2": -0.3, "r²SCAN+rVV10": -0.21, "optB88-vdW": -0.26, "RPBE": -0.59}, {"member": "Mo(321)", "rev-vdW-DF2": -0.23, "r²SCAN+rVV10": -0.27, "optB88-vdW": -0.18, "RPBE": -0.33}], "agreement": {"margin": 0.05, "all methods but RPBE": {"on_each_member's_sign": {"agree": 2, "disagree": 0, "too_close_to_tell": 1}, "on_each_pair's_order": {"agree": 2, "disagree": 1}}, "all methods": {"on_each_member's_sign": {"agree": 2, "disagree": 0, "too_close_to_tell": 1}, "on_each_pair's_order": {"agree": 2, "disagree": 1}}, "r²SCAN+rVV10 against rev-vdW-DF2": {"on_each_member's_sign": {"agree": 2, "disagree": 0, "too_close_to_tell": 1}, "on_each_pair's_order": {"agree": 2, "disagree": 1}, "mean_difference": -0.0133, "mean_absolute_difference_as_percent_of_the_mean_size": 38.6, "mean_absolute_difference_in_changes_between_members_as_percent_of_their_mean_size": 69.2}, "optB88-vdW against rev-vdW-DF2": {"on_each_member's_sign": {"agree": 2, "disagree": 0, "too_close_to_tell": 1}, "on_each_pair's_order": {"agree": 3, "disagree": 0}, "mean_difference": 0.0167, "mean_absolute_difference_as_percent_of_the_mean_size": 22.8, "mean_absolute_difference_in_changes_between_members_as_percent_of_their_mean_size": 34.6}, "RPBE against rev-vdW-DF2": {"on_each_member's_sign": {"agree": 2, "disagree": 0, "too_close_to_tell": 1}, "on_each_pair's_order": {"agree": 3, "disagree": 0}, "mean_difference": -0.173, "mean_absolute_difference_as_percent_of_the_mean_size": 91.2, "mean_absolute_difference_in_changes_between_members_as_percent_of_their_mean_size": 73.1}}}, {"quantity": "the barrier, as the rise from the reactants to the highest of them, the top and the products, in eV", "methods_and_checks": ["Plane-wave PAW DFT. rev-vdW-DF2 made the structures and vibrations, from starts that learned potentials proposed, and r²SCAN+rVV10, optB88-vdW and RPBE are single points on those structures. optB88-vdW is close kin to rev-vdW-DF2, so their agreement shows little, and RPBE has no dispersion, so it binds large fragments too weakly. A star marks what is adsorbed. Each fragment is alone in its cell on a clean face, where a film that grows is crowded and rough. Energies are electronic, with no zero-point energy unless they say so. Against 15 barriers of small molecules on Ru, Rh, Ir and NiAl, derived from measurements (three are those of functionals that match molecular beams, one of them RPBE), the mean absolute error was 0.41 eV (46% of the mean size) in rev-vdW-DF2, 0.50 (55%) in r²SCAN+rVV10, 0.35 (39%) in optB88-vdW and 0.16 (18%) in RPBE. On average rev-vdW-DF2 put the 7 from the gas 0.56 eV (77%) too low, the 5 splittings on the surface 0.29 eV (31%) too low and the 3 recombinations 0.28 eV (22%) too high. In rev-vdW-DF2, 29 differences between them of over 0.2 eV (0.87 on average) were 58% off, and 86% had the right sign. So rev-vdW-DF2 missed our pass mark (0.2 eV and 25%, with differences under 50% off and 85% right in sign). RPBE met it. Trends between faces are barely tested. No measured case had a halogen, a precursor or a large ligand, or was on Mo or a silicide. In all 26 whole reactions that were checked against tabulated enthalpies (of metal halides, carbonyls and RuO₄), all four methods put the way from the gaseous precursor to the film too far uphill, by a mean 1.6 to 1.9 eV a molecule (47% to 57% of the mean size). Their spread doesn't show this error, and how it's shared among the steps is unknown."], "members": [{"member": "Mo(110)", "note": "On PET-MAD the molecule broke as it landed in 39 of 112 tries, so it probably also has a faster way to split than this one.", "rev-vdW-DF2": 0.55, "r²SCAN+rVV10": 0.54, "optB88-vdW": 0.53, "RPBE": 0.59}, {"member": "Mo(111)", "note": "MoCp(CO)2(NO)* has a ring that lies on the slab, and holds its Mo by only one carbon, so it's well on the way to splitting. On PET-MAD the molecule broke as it landed in 14 of 112 tries, so it probably also has a faster way to split than this one.", "rev-vdW-DF2": 0.13, "r²SCAN+rVV10": 0.14, "optB88-vdW": 0.12, "RPBE": 0.08}, {"member": "Mo(321)", "note": "On PET-MAD the molecule broke as it landed in 11 of 64 tries, so it probably also has a faster way to split than this one.", "rev-vdW-DF2": 0.49, "r²SCAN+rVV10": 0.58, "optB88-vdW": 0.49, "RPBE": 0.47}], "agreement": {"margin": 0.05, "all methods but RPBE": {"on_each_member's_sign": {"agree": 3, "disagree": 0}, "on_each_pair's_order": {"agree": 2, "disagree": 0, "too_close_to_tell": 1}}, "all methods": {"on_each_member's_sign": {"agree": 3, "disagree": 0}, "on_each_pair's_order": {"agree": 2, "disagree": 0, "too_close_to_tell": 1}}, "r²SCAN+rVV10 against rev-vdW-DF2": {"on_each_member's_sign": {"agree": 3, "disagree": 0}, "on_each_pair's_order": {"agree": 2, "disagree": 0, "too_close_to_tell": 1}, "mean_difference": 0.03, "mean_absolute_difference_as_percent_of_the_mean_size": 9.4, "mean_absolute_difference_in_changes_between_members_as_percent_of_their_mean_size": 23.8}, "optB88-vdW against rev-vdW-DF2": {"on_each_member's_sign": {"agree": 3, "disagree": 0}, "on_each_pair's_order": {"agree": 2, "disagree": 0, "too_close_to_tell": 1}, "mean_difference": -0.01, "mean_absolute_difference_as_percent_of_the_mean_size": 2.6, "mean_absolute_difference_in_changes_between_members_as_percent_of_their_mean_size": 4.8}, "RPBE against rev-vdW-DF2": {"on_each_member's_sign": {"agree": 3, "disagree": 0}, "on_each_pair's_order": {"agree": 3, "disagree": 0}, "mean_difference": -0.01, "mean_absolute_difference_as_percent_of_the_mean_size": 9.4, "mean_absolute_difference_in_changes_between_members_as_percent_of_their_mean_size": 21.4}}}]}